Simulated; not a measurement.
{"property": "core-level binding energies and their shifts (XPS)", "surface": "bare cubic TaN(100), distorted", "species": "HfI4 (hafnium tetraiodide), adsorbed whole. Its Hf is bonded to 1 N of the surface; 4 of its I are each bonded to 1 Ta of the surface.", "structure_from": "r²SCAN+rVV10 in our DFT code relaxed it, after a search with a learned potential. It's a structure in which the adsorbate stays whole, but not the lowest. In that functional it lies at -4.54 eV from the clean slab and the free adsorbate.", "series": ["Core levels after adsorption of compounds of Hf on bare cubic TaN(100), distorted, changing the ligands", "Core levels after adsorption of the compounds MI4 on bare cubic TaN(100), distorted, changing the central atom M", "Core levels after adsorption of HfI4 on the bare (100) faces of cubic nitrides and carbides, changing the compound"], "slab": "The slab was cut from the bulk crystal, with 3 atomic layers. The lowest is held at the bulk's places. The best arrangements from annealing with the learned potential PET-MAD-S were at most 0.01 eV lower in DFT. Here its cell has 48 Ta, 48 N, Hf and 4 I in all, on 1.54 nm², which makes 0.65 of the added species per nm². Real cubic TaN has vacancies. This perfect, thin slab distorts, which lifts one top N in four and lowers the energy by about 0.17 eV for each top Ta. That pattern is this cell's, not a measured one, and an adsorbate can change it. The clean face is metastable, as a rearranged form of a slab of 64 atoms lies about 0.9 eV lower in r²SCAN+rVV10.", "definition": "A binding energy is the energy that takes one electron out of that atom's core shell, with the other electrons relaxed and the nuclei held, as in the main line of an X-ray photoelectron spectrum (XPS). It counts from the Fermi level. For a shift from a gas, the clean face's work function is added. A shift is this line less the other, so that a positive one is a higher binding energy. Its initial-state part is the change in the depth of the shell's Kohn–Sham level without a hole, and its final-state part is the rest, which is negative where the hole is better screened. Satellites, multiplets and vibrations are left out.", "method": "Plane-wave PAW DFT in VASP 6.6.1, in r²SCAN, RPBE and PBEsol, all on that one structure, with a cutoff of 450 eV, real-space projectors, Gaussian smearing of 0.15 eV, a Γ-centred 3×3 mesh, and the Coulomb kernel cut off across the vacuum. The PAW files are Ta_pv, N_GW, Hf_sv_GW and I. Each energy is the difference of two self-consistent total energies, with and without the hole (ΔSCF). The hole is spherical and has no spin, and the rest of the core is frozen. The runs have no spin. The electron goes to the Fermi level. Our own classical correction, for a charge and its mirror image with the calculated dipole, takes out the repulsion of the hole's periodic images. Charges are Bader's, from critic2, and count the hole's own. They're only a rough guide to a shift, since a hole makes its atom's basin swell, and the border between two atoms of one element moves easily. So a species' gain of Bader electrons overstates what the hole draws from the slab, most of all where its atom is bonded to the surface. A bond here is a distance within about 0.4 Å of the sum of two covalent radii.", "scale": "The calculation gives only differences, so each functional is made to match one measured line of each element, which no shift depends on: Hf 4f7/2 at 14.2 eV from the Fermi level in hafnium (as given by the X-Ray Data Booklet); I 3d5/2 at 627.56 eV in HI gas (as given by Beach, 1985); Ta 4f7/2 at 21.6 eV from the Fermi level in tantalum (as given by the X-Ray Data Booklet); N 1s at 405.52 eV in NH3 gas (as given by Jana and Herbert, 2023).", "known_errors": "Our lab check was on faces of metals, clean and with atoms or small molecules. r²SCAN missed 19 measured shifts of the substrate's own top atoms by 0.07 eV on average, or 20% of their mean size (RPBE by 0.06 eV and PBEsol by 0.06 eV), and by 0.1 at most, and had the right sign in 15 of the 15 of 0.2 eV or more. It missed 34 binding energies by 0.20 eV on average, or 0.05% (RPBE by 0.26 eV and PBEsol by 0.27 eV), and by 0.7 at most. In a change of those from one species or surface to another it missed by 0.29 eV, or 23% of the changes' mean size. That met our own marks. It had no case like this one, with such a species on this sort of substrate, so these values' errors may be larger. A transition metal's own line in a compound is less sure: r²SCAN missed 6 measured shifts of Ti, Cr, Fe and Co between gases by 0.45 eV on average, or 18% (HSE06 by 0.30 eV). The scale of Hf and Ta is set in a metallic crystal, and carries over to other materials less well. On such scales r²SCAN's binding energies of gases were off from measurements by -0.1 to +0.1 eV for Sn, -1.2 to -0.3 eV for Ti, -1.1 to -0.3 eV for Cr, +0.3 to +0.4 eV for Fe and +0.2 to +0.9 eV for Co (at most 0.3%), and no other element was tested. A distance between such a line and another element's has that error too, and shifts between like compounds should be surer. On the molecules by which we chose the PAW files, r²SCAN's shifts differed on average from those of all-electron PySCF, whose whole core relaxes, by 0.04 eV for Hf (2%; 3 molecules; 0.25 eV in the final-state part alone), 0.05 eV for I (1%; 3 molecules; 0.32 eV in the final-state part alone), 0.19 eV for Ta (6%; 3 molecules; 0.07 eV in the final-state part alone) and 0.04 eV for N (1%; 8 molecules; 0.02 eV in the final-state part alone). In tests on Al, Cu or Ru, a line moved by 0.02 eV on average and 0.07 at most with the holes twice as far apart, at the same coverage (6 holes, in PBEsol); by 0.01 eV on average and 0.02 at most with a finer k-mesh (6 holes, in PBEsol); by 0.04 eV on average and 0.14 at most with a cutoff of 600 eV and exact projectors (6 holes, in r²SCAN). At the top of a tall species the holes' distance moved one by 0.11 eV. No thicker slab of a metal was tested. No shift of a surface species from a free molecule was checked against measurements, and such a one also has the error of the face's vacuum level. The lines are for this coverage, and include the field of the species in the other cells. In three PBEsol tests outside metals, a quarter of the coverage moved a line by 0.14 to 0.37 eV, or 14 to 27% of the species' change to the vacuum level. A line also depends on its structure: bonds 0.02 Å shorter moved one molecule's Hf 4f by 0.22 eV.", "substrate": {"about": "Its own lines are of a hole in a supercell of 128 atoms of the bulk crystal, at the slab's calculated lattice. The scales' crystals have lattices of their own, so even a pure metal's line can differ a little from the one that sets its scale.", "doubt": "Ta's levels in the clean slab's middle lie 0.8 eV higher than the bulk's, from the Fermi level in r²SCAN. So the slab is probably too thin, or too distorted, and its lines and shifts may be off by as much.", "binding_energy_eV": {"Ta 4f7/2": {"r²SCAN": 24.02, "RPBE": 23.92, "PBEsol": 23.89}, "N 1s": {"r²SCAN": 398.42, "RPBE": 398.45, "PBEsol": 398.64}}, "clean_face's_work_function_eV": {"r²SCAN": 3.28, "RPBE": 3.18, "PBEsol": 3.49}, "work_function_with_the_species_in_r²SCAN_eV": 3.65}, "lines": [{"line": "Hf 4f7/2", "atom": "Hf1", "which_is": "Hf in HfI4, bonded to 4 I, and to N of the surface", "atoms_like_it_with_itself": 1, "bond_lengths_ang": {"I": [2.85, 2.85, 2.88, 2.88], "surface N": [2.08]}, "height_over_the_clean_face's_outermost_heavy_atom_ang": 1.6, "binding_energy_eV": {"r²SCAN": 15.43, "RPBE": 15.3, "PBEsol": 15.26}, "shifts": [{"from": "free HfI4's Hf bonded to 4 I", "eV": {"r²SCAN": -4.59, "RPBE": -4.44, "PBEsol": -4.21}, "initial-state_part_in_r²SCAN_eV": -2.01, "final-state_part_in_r²SCAN_eV": -2.58}], "in_r²SCAN": {"bader_charge_without_and_with_the_hole_e": [1.68, 1.24], "species'_gain_of_bader_electrons_with_the_hole": 1.25, "correction_for_the_hole's_images_already_included_eV": 0.0}}, {"line": "I 3d5/2", "atom": "I2", "which_is": "I in HfI4, bonded to Hf, and to Ta of the surface", "atoms_like_it_with_itself": 4, "bond_lengths_ang": {"Hf": [2.88], "surface Ta": [2.93]}, "height_over_the_clean_face's_outermost_heavy_atom_ang": 2.2, "binding_energy_eV": {"r²SCAN": 620.45, "RPBE": 620.45, "PBEsol": 620.41}, "shifts": [{"from": "free HfI4's I bonded to Hf", "eV": {"r²SCAN": -2.57, "RPBE": -2.59, "PBEsol": -2.43}, "initial-state_part_in_r²SCAN_eV": -0.58, "final-state_part_in_r²SCAN_eV": -1.99}], "in_r²SCAN": {"bader_charge_without_and_with_the_hole_e": [-0.57, -0.05], "species'_gain_of_bader_electrons_with_the_hole": 0.67, "correction_for_the_hole's_images_already_included_eV": -0.01}}, {"line": "Ta 4f7/2", "atom": "Ta3", "which_is": "surface Ta bonded to 5 N, and to I of the species", "atoms_like_it_with_itself": 4, "bond_lengths_ang": {"N": [2.21, 2.25, 2.26, 2.28, 2.3], "species I": [2.88]}, "height_over_the_clean_face's_outermost_heavy_atom_ang": -0.5, "binding_energy_eV": {"r²SCAN": 23.8, "RPBE": 23.7, "PBEsol": 23.68}, "shifts": [{"from": "the substrate's own line", "eV": {"r²SCAN": -0.22, "RPBE": -0.22, "PBEsol": -0.21}, "initial-state_part_in_r²SCAN_eV": -0.27, "final-state_part_in_r²SCAN_eV": 0.05}], "in_r²SCAN": {"bader_charge_without_and_with_the_hole_e": [1.69, 1.19], "range_of_the_like_atoms'_initial-state_shifts_from_this_one_eV": [0.0, 0.12], "correction_for_the_hole's_images_already_included_eV": 0.0}}, {"line": "N 1s", "atom": "N4", "which_is": "surface N bonded to 5 Ta, and to Hf of the species", "atoms_like_it_with_itself": 1, "bond_lengths_ang": {"Ta": [2.19, 2.25, 2.25, 2.3, 2.3], "species Hf": [2.08]}, "height_over_the_clean_face's_outermost_heavy_atom_ang": -0.5, "binding_energy_eV": {"r²SCAN": 398.2, "RPBE": 398.25, "PBEsol": 398.45}, "shifts": [{"from": "the substrate's own line", "eV": {"r²SCAN": -0.22, "RPBE": -0.2, "PBEsol": -0.19}, "initial-state_part_in_r²SCAN_eV": -0.23, "final-state_part_in_r²SCAN_eV": 0.01}], "in_r²SCAN": {"bader_charge_without_and_with_the_hole_e": [-1.84, -1.5], "correction_for_the_hole's_images_already_included_eV": 0.0}}], "agreement_of_the_functionals": {"shifts_whose_sign_they_agree_on": 4, "shifts_whose_sign_they_disagree_on": 0, "their_mean_span": "0.15 eV, or 8% of the shifts' mean size"}, "clean_face's_top_atoms'_binding_energies_in_r²SCAN_eV": ["N bonded to 5 Ta, 0.0 Å deep: 397.65", "Ta bonded to 5 N, 0.7 Å deep: 23.85", "N bonded to 5 Ta, 0.6 Å deep: 397.33"], "structure": {"about": "In Å, with z along the outward normal. The atoms with lines are numbered, and the rest of the species and the slab's nearest atoms follow.", "cell_ang": [[12.409, 0.0, 0.0], [0.0, 12.409, 0.0], [0.0, 0.0, 18.0]], "atoms": ["Hf1 0.00 0.00 0.00", "I2 -1.99 1.98 0.66", "Ta3 1.50 1.49 -2.12", "N4 -0.25 0.00 -2.06", "I 1.97 -1.94 0.69", "I 1.97 1.94 0.69", "I -2.00 -1.97 0.66", "Ta 0.13 0.00 -4.22", "N 3.13 0.00 -2.14", "Ta -1.68 1.73 -2.24", "Ta -1.68 -1.73 -2.24", "N -0.02 3.15 -2.02", "N 1.50 1.75 -4.36", "N 3.08 3.13 -2.22", "Ta 1.50 -1.49 -2.12", "N -3.22 0.00 -2.15", "Ta 2.83 0.00 -4.34", "N -1.57 1.36 -4.43", "N -1.57 -1.36 -4.43", "Ta -0.21 3.09 -4.26", "N -0.02 -3.15 -2.02", "Ta 4.71 1.50 -2.28", "Ta 3.22 3.11 -4.36", "Ta 1.35 4.78 -2.25", "N 3.08 -3.13 -2.22", "N -3.24 3.19 -2.18", "N -3.24 -3.19 -2.18", "N 1.50 -1.75 -4.36"]}, "run_times": ["the ground state of a slab in VASP, in PBEsol and then RPBE and then r²SCAN (101 atoms): 3,549 s on 16 vCPUs (AMD EPYC).", "a core hole of a slab in VASP, in PBEsol and then RPBE and then r²SCAN, 4 runs (101 atoms): 2,763 to 2,913 s each on 16 vCPUs (AMD EPYC, Intel Xeon)."]}